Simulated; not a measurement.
{"series": "Core levels of the products of the adsorption of compounds of S on bare W(110)", "what_changes": "the ligands", "about": "These values are gathered from the members' own records, and the series may have further members that aren't given here. A pair of members is compared in the methods that have both. The methods disagree on it if two put it in opposite orders, each by more than any stated margin, and it's otherwise too close to tell if one is within that margin. Signs are counted likewise. A percentage is null where the mean size is within the margin. Agreement between methods doesn't show that they're right.", "quantities": [{"quantity": "shift of the named atom's line from the free molecule's, in eV", "methods_and_checks": ["Plane-wave PAW DFT in VASP 6.6.1, as the difference of total energies with and without a core hole, corrected on a surface for the hole's periodic images. Each functional takes the same structure, which r²SCAN+rVV10 in our DFT code relaxed, mostly from a learned potential's proposal. Each element's binding energies are tied to one measured line, so the functionals' agreement on their size shows little, and it's their changes between members that test them. The runs have a frozen core, and on our test molecules r²SCAN's 2p shifts of Al, Si, P and S were on average 6 to 7% larger than all-electron PySCF's, by up to 0.6 eV, and some metals' were off by as large a share or more. A small shift whose initial- and final-state parts nearly cancel can be off by a larger one. A member with unlike atoms of an element gives the sort that its note names. Unless the quantity names an element, that atom can be of another element from one member to the next, as the one that binds comes first. Outside metals each face has its own zero, its vacuum level, so a change of binding energy between faces includes that of their potentials, and spectra wouldn't show it as it stands. Members can differ in their site and coverage, and their own records have the known errors."], "members": [{"member": "SOCl2", "note": "2p3/2 of Cl, bonded to 3 W of the surface; counted from free SOCl2's Cl bonded to S; its sort is unchecked against measurements", "r²SCAN": -1.92, "RPBE": -1.99, "PBEsol": -1.83}, {"member": "SF4", "note": "2p3/2 of S, bonded to 4 W of the surface; counted from free SF4's S bonded to 4 F; its sort is unchecked against measurements", "r²SCAN": -10.59, "RPBE": -10.33, "PBEsol": -10.08}, {"member": "SF6", "note": "2p3/2 of S in FS, bonded to F, and to 3 W of the surface; counted from free SF6's S bonded to 6 F; its sort is unchecked against measurements", "r²SCAN": -12.46, "RPBE": -12.13, "PBEsol": -11.83}], "agreement": {"margin": 0.1, "all methods": {"on_each_member's_sign": {"agree": 3, "disagree": 0}, "on_each_pair's_order": {"agree": 3, "disagree": 0}}, "RPBE against r²SCAN": {"on_each_member's_sign": {"agree": 3, "disagree": 0}, "on_each_pair's_order": {"agree": 3, "disagree": 0}, "mean_difference": 0.173, "mean_absolute_difference_as_percent_of_the_mean_size": 2.6, "mean_absolute_difference_in_changes_between_members_as_percent_of_their_mean_size": 3.8}, "PBEsol against r²SCAN": {"on_each_member's_sign": {"agree": 3, "disagree": 0}, "on_each_pair's_order": {"agree": 3, "disagree": 0}, "mean_difference": 0.41, "mean_absolute_difference_as_percent_of_the_mean_size": 4.9, "mean_absolute_difference_in_changes_between_members_as_percent_of_their_mean_size": 5.1}}}, {"quantity": "S 2p3/2 binding energy from the Fermi level, in eV", "methods_and_checks": ["Plane-wave PAW DFT in VASP 6.6.1, as the difference of total energies with and without a core hole, corrected on a surface for the hole's periodic images. Each functional takes the same structure, which r²SCAN+rVV10 in our DFT code relaxed, mostly from a learned potential's proposal. Each element's binding energies are tied to one measured line, so the functionals' agreement on their size shows little, and it's their changes between members that test them. The runs have a frozen core, and on our test molecules r²SCAN's 2p shifts of Al, Si, P and S were on average 6 to 7% larger than all-electron PySCF's, by up to 0.6 eV, and some metals' were off by as large a share or more. A small shift whose initial- and final-state parts nearly cancel can be off by a larger one. A member with unlike atoms of an element gives the sort that its note names. Unless the quantity names an element, that atom can be of another element from one member to the next, as the one that binds comes first. Outside metals each face has its own zero, its vacuum level, so a change of binding energy between faces includes that of their potentials, and spectra wouldn't show it as it stands. Members can differ in their site and coverage, and their own records have the known errors."], "members": [{"member": "SOCl2", "note": "2p3/2 of S, bonded to 4 W of the surface; its sort is unchecked against measurements", "r²SCAN": 161.92, "RPBE": 162.01, "PBEsol": 162.09}, {"member": "SF4", "note": "2p3/2 of S, bonded to 4 W of the surface; its sort is unchecked against measurements", "r²SCAN": 161.9, "RPBE": 161.98, "PBEsol": 162.06}, {"member": "SF6", "note": "2p3/2 of S in FS, bonded to F, and to 3 W of the surface; its sort is unchecked against measurements", "r²SCAN": 162.71, "RPBE": 162.75, "PBEsol": 162.82}], "agreement": {"margin": 0.1, "all methods": {"on_each_member's_sign": {"agree": 3, "disagree": 0}, "on_each_pair's_order": {"agree": 2, "disagree": 0, "too_close_to_tell": 1}}, "RPBE against r²SCAN": {"on_each_member's_sign": {"agree": 3, "disagree": 0}, "on_each_pair's_order": {"agree": 2, "disagree": 0, "too_close_to_tell": 1}, "mean_difference": 0.07, "mean_absolute_difference_as_percent_of_the_mean_size": 0.0, "mean_absolute_difference_in_changes_between_members_as_percent_of_their_mean_size": 6.2}, "PBEsol against r²SCAN": {"on_each_member's_sign": {"agree": 3, "disagree": 0}, "on_each_pair's_order": {"agree": 2, "disagree": 0, "too_close_to_tell": 1}, "mean_difference": 0.147, "mean_absolute_difference_as_percent_of_the_mean_size": 0.1, "mean_absolute_difference_in_changes_between_members_as_percent_of_their_mean_size": 7.4}}}, {"quantity": "shift from the substrate's own line, of a surface atom that the species has changed, in eV", "methods_and_checks": ["Plane-wave PAW DFT in VASP 6.6.1, as the difference of total energies with and without a core hole, corrected on a surface for the hole's periodic images. Each functional takes the same structure, which r²SCAN+rVV10 in our DFT code relaxed, mostly from a learned potential's proposal. Each element's binding energies are tied to one measured line, so the functionals' agreement on their size shows little, and it's their changes between members that test them. The runs have a frozen core, and on our test molecules r²SCAN's 2p shifts of Al, Si, P and S were on average 6 to 7% larger than all-electron PySCF's, by up to 0.6 eV, and some metals' were off by as large a share or more. A small shift whose initial- and final-state parts nearly cancel can be off by a larger one. A member with unlike atoms of an element gives the sort that its note names. Unless the quantity names an element, that atom can be of another element from one member to the next, as the one that binds comes first. Outside metals each face has its own zero, its vacuum level, so a change of binding energy between faces includes that of their potentials, and spectra wouldn't show it as it stands. Members can differ in their site and coverage, and their own records have the known errors."], "members": [{"member": "SOCl2", "note": "4f7/2 of surface W bonded to 10 W, and to O of the species; its sort is unchecked against measurements", "r²SCAN": -0.06, "RPBE": -0.06, "PBEsol": -0.06}, {"member": "SF4", "note": "4f7/2 of surface W bonded to 10 W, and to 2 F of the species; its sort is unchecked against measurements", "r²SCAN": 0.13, "RPBE": 0.12, "PBEsol": 0.13}, {"member": "SF6", "note": "4f7/2 of surface W bonded to 10 W, and to F of the species; the mean of 5 at -0.04 and 2 at 0.40 in r²SCAN; its sort is unchecked against measurements", "r²SCAN": 0.09, "RPBE": 0.07, "PBEsol": 0.08}], "agreement": {"margin": 0.1, "all methods": {"on_each_member's_sign": {"agree": 1, "disagree": 0, "too_close_to_tell": 2}, "on_each_pair's_order": {"agree": 2, "disagree": 0, "too_close_to_tell": 1}}, "RPBE against r²SCAN": {"on_each_member's_sign": {"agree": 1, "disagree": 0, "too_close_to_tell": 2}, "on_each_pair's_order": {"agree": 2, "disagree": 0, "too_close_to_tell": 1}, "mean_difference": -0.01, "mean_absolute_difference_as_percent_of_the_mean_size": null, "mean_absolute_difference_in_changes_between_members_as_percent_of_their_mean_size": 10.5}, "PBEsol against r²SCAN": {"on_each_member's_sign": {"agree": 1, "disagree": 0, "too_close_to_tell": 2}, "on_each_pair's_order": {"agree": 2, "disagree": 0, "too_close_to_tell": 1}, "mean_difference": -0.00333, "mean_absolute_difference_as_percent_of_the_mean_size": null, "mean_absolute_difference_in_changes_between_members_as_percent_of_their_mean_size": 5.3}}}, {"quantity": "F 1s binding energy from the Fermi level, in eV", "methods_and_checks": ["Plane-wave PAW DFT in VASP 6.6.1, as the difference of total energies with and without a core hole, corrected on a surface for the hole's periodic images. Each functional takes the same structure, which r²SCAN+rVV10 in our DFT code relaxed, mostly from a learned potential's proposal. Each element's binding energies are tied to one measured line, so the functionals' agreement on their size shows little, and it's their changes between members that test them. The runs have a frozen core, and on our test molecules r²SCAN's 2p shifts of Al, Si, P and S were on average 6 to 7% larger than all-electron PySCF's, by up to 0.6 eV, and some metals' were off by as large a share or more. A small shift whose initial- and final-state parts nearly cancel can be off by a larger one. A member with unlike atoms of an element gives the sort that its note names. Unless the quantity names an element, that atom can be of another element from one member to the next, as the one that binds comes first. Outside metals each face has its own zero, its vacuum level, so a change of binding energy between faces includes that of their potentials, and spectra wouldn't show it as it stands. Members can differ in their site and coverage, and their own records have the known errors."], "members": [{"member": "SF4", "note": "1s of F, bonded to 3 W of the surface; its sort is unchecked against measurements", "r²SCAN": 684.94, "RPBE": 684.9, "PBEsol": 685.01}, {"member": "SF6", "note": "1s of F, bonded to 3 W of the surface; its sort is unchecked against measurements", "r²SCAN": 684.64, "RPBE": 684.62, "PBEsol": 684.73}], "agreement": {"margin": 0.1, "all methods": {"on_each_member's_sign": {"agree": 2, "disagree": 0}, "on_each_pair's_order": {"agree": 1, "disagree": 0}}, "RPBE against r²SCAN": {"on_each_member's_sign": {"agree": 2, "disagree": 0}, "on_each_pair's_order": {"agree": 1, "disagree": 0}, "mean_difference": -0.03, "mean_absolute_difference_as_percent_of_the_mean_size": 0.0, "mean_absolute_difference_in_changes_between_members_as_percent_of_their_mean_size": 6.7}, "PBEsol against r²SCAN": {"on_each_member's_sign": {"agree": 2, "disagree": 0}, "on_each_pair's_order": {"agree": 1, "disagree": 0}, "mean_difference": 0.08, "mean_absolute_difference_as_percent_of_the_mean_size": 0.0, "mean_absolute_difference_in_changes_between_members_as_percent_of_their_mean_size": 6.7}}}]}